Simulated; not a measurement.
{"formula": "CaIn3Sn2", "space_group": "Cmmm", "property": "plasma frequency and Fermi velocity", "method": {"name": "r²SCAN", "program": "The DFT code and BoltzTraP2 26.3.1", "known_error": "In our tests on 28 metals, its plasma frequencies missed the measured ones by 13% in the median and were mostly too high, most of all in the magnets Fe and FeSn, at 1.7 and 2.6 times the measured."}, "notes": ["BoltzTraP2 interpolated the bands from 3930 irreducible k-points. The sums over the Fermi surface are at 300 K, without spin–orbit coupling. The plasma frequency is Drude's, unscreened. All electrons are taken to have one mean free path λ, which isn't calculated. Correlations that make electrons heavier are left out.", "The remaining notes are on the crystal's structure and ground state.", "r²SCAN puts grey tin, the reference for Sn, about 0.1 eV per atom too far below white tin, the metal (against the real difference in Mehl et al., arXiv:2010.07168). So a metal's formation energy can be about 0.1 eV too high for each Sn atom, as our fit to measured intermetallics also finds, with a wide scatter. That changes its energy above the hull only where elemental Sn is a competing phase."], "values": {"plasma_frequency_eV": 6.04, "rms_fermi_velocity_1e5_m_per_s": 8.31, "resistivity_times_mean_free_path_1e-16_ohm_m2": 11.9, "lowest_plasma_frequency_eV": 5.76, "highest_plasma_frequency_eV": 6.42, "resistivity_times_mean_free_path_along_best_axis_1e-16_ohm_m2": 10.8, "resistivity_times_mean_free_path_along_worst_axis_1e-16_ohm_m2": 13.6}, "structure": {"cell": {"a": 5.007, "b": 14.274, "c": 4.481}, "sites": [["Ca", "2a", 0, 0, 0], ["In", "2c", 0.5, 0, 0.5], ["In", "4j", 0, 0.173, 0.5], ["Sn", "4i", 0, 0.3355, 0]], "relaxed_in": "r²SCAN", "starting_structure": "a calculated one from the Alexandria database"}, "ground_state": {"method": "r²SCAN", "program": "dft", "energy_above_hull_meV_per_atom": 129, "magnetic_order": "none"}, "notes_on_the_results": {"notes": ["The plasma frequency is 6.42 eV along c, 5.92 along b and 5.76 along a, with a root mean square of 6.04. On their own k-mesh, these sums have 0.54 states per eV and atom at the Fermi level.", "The resistivity times λ is 10.8 × 10⁻¹⁶ Ω m² along c, 11.7 along b and 13.6 along a, with a harmonic mean of 11.9."]}, "run_times": {"this_property": ["r²SCAN single point with band energies (6 atoms, 270 k-points, bands at 88 k-points): 29 s on 4 vCPUs (Intel Xeon).", "r²SCAN single point with band energies, 9 runs (6 atoms, 270 k-points): from 6 s (bands at 240 k-points) to 22 s (bands at 1,470 k-points) on 16 vCPUs (AMD EPYC), summing to 1.8 min.", "BoltzTraP2, band interpolation and Boltzmann transport, 4 runs (6 atoms): from 9 s (5 bands, 88 irreducible k-points) to 26 s (6 bands, 1,470 irreducible k-points) on 4 vCPUs (AMD EPYC), summing to 62 s.", "BoltzTraP2, band interpolation and Boltzmann transport (6 atoms, 6 bands, 3,930 irreducible k-points): 50 s on 32 vCPUs (Intel Xeon).", "Together these used 62 vCPU-minutes."]}}